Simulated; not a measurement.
{"formula": "GdZnSn2", "space_group": "P4/nmm", "property": "magnetic moments under pressure", "method": {"name": "r²SCAN, from cells of slightly less and more volume with the shape and atoms relaxed, at 0 K", "program": "dft", "known_error": "In our tests of r²SCAN on three strongly magnetic metals, the net moment's fall with pressure was within 12% of the measured one in two of them, but three times too small in YFe₂, and in 29 crystals whose d ln m/d ln V was 1 or more, another meta-GGA found no magnetic order in half, and typically differed by a factor of two in the rest."}, "notes": ["The values leave out spin–orbit coupling.", "The remaining notes are on the crystal's structure and ground state.", "r²SCAN puts grey tin, the reference for Sn, about 0.1 eV per atom too far below white tin, the metal (against the real difference in Mehl et al., arXiv:2010.07168). So a metal's formation energy can be about 0.1 eV too high for each Sn atom, as our fit to measured intermetallics also finds, with a wide scatter. That changes its energy above the hull only where elemental Sn is a competing phase.", "r²SCAN can choose the wrong magnetic order in a metal."], "structure": {"origin_choice": 2, "cell": {"a": 4.356, "c": 9.943}, "sites": [["Gd", "2c", 0.25, 0.25, 0.2481], ["Zn", "2a", 0.75, 0.25, 0], ["Sn", "2b", 0.75, 0.25, 0.5], ["Sn", "2c", 0.25, 0.25, 0.825]], "relaxed_in": "r²SCAN", "starting_structure": "a calculated one from the Open Quantum Materials Database"}, "values": {"log_moment_slope_with_log_volume": 0.01, "hydrostatic_bulk_modulus_GPa": 63.3}, "ground_state": {"method": "r²SCAN", "program": "dft", "energy_above_hull_meV_per_atom": 23, "magnetic_order": "antiferromagnetic"}, "notes_on_the_results": {"notes": ["With 2% less and more volume (steps of 0.02 in ln V), and the shape and atoms relaxed, in the same magnetic order, the pressure changes by +1.32 and −1.21 GPa, which is a bulk modulus of 63.3 GPa. Each 1% of volume changes a by 0.26% and c by 0.49%.", "The integral of the spin density's size, which is 1.87 μB per atom, changes by −0.02% when squeezed and by +0.03% when stretched, so d ln m/d ln V is 0.01."]}, "run_times": {"this_property": ["r²SCAN relaxation in a fixed cell, 6 runs (16 atoms, 240 k-points, spin-polarised): from 38 s (2 steps) to 90 s (4 steps) on 16 vCPUs (AMD EPYC), summing to 6.1 min."]}}